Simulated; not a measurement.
{"formula": "C9H18N4O2", "space_group": "P-1", "property": "band gap", "method": {"name": "HSE06, without phonons or spin–orbit coupling, but for the values that name the coupling", "program": "dft", "known_error": "In our tests on crystals of molecules or rare-gas atoms, HSE06's gap was 2 to 4.6 eV narrower than our G₀W₀'s and 3.8 narrower than one measured band gap, though 0.3 above one edge of absorption."}, "notes": ["Coordinates of k are in the reciprocal axes of the conventional cell."], "values": {"band_gap_eV": 5.51, "gap_type": "indirect", "valence_top_at": "Γ", "conduction_bottom_at": "zone-boundary point k = (0.5, 0.5, 0)", "least_direct_gap_eV": 5.57, "least_direct_gap_at": "zone-boundary point k = (0.5, 0.5, 0)", "band_gap_with_spin_orbit_eV": 5.51}, "structure": {"cell": {"a": 8.474, "b": 8.493, "c": 8.488, "alpha": 70.86, "beta": 83.01, "gamma": 62.19}, "sites": [["C", "2i", 0.0148, 0.3116, 0.1994], ["C", "2i", 0.0927, 0.7323, 0.2929], ["C", "2i", 0.1127, 0.1007, 0.2676], ["C", "2i", 0.1867, 0.6103, 0.8242], ["C", "2i", 0.2196, 0.8095, 0.1988], ["C", "2i", 0.2168, 0.2128, 0.7007], ["C", "2i", 0.3981, 0.0767, 0.7902], ["C", "2i", 0.4536, 0.6453, 0.71], ["C", "2i", 0.4895, 0.8108, 0.6868], ["H", "2i", 0.0382, 0.3687, 0.2874], ["H", "2i", 0.0672, 0.3618, 0.0801], ["H", "2i", 0.0801, 0.7391, 0.4213], ["H", "2i", 0.1082, 0.0889, 0.0304], ["H", "2i", 0.1273, 0.0261, 0.8085], ["H", "2i", 0.1499, 0.5848, 0.2995], ["H", "2i", 0.19, 0.8118, 0.6093], ["H", "2i", 0.1871, 0.3551, 0.6931], ["H", "2i", 0.2185, 0.2083, 0.5723], ["H", "2i", 0.2556, 0.7757, 0.0818], ["H", "2i", 0.3422, 0.7453, 0.2747], ["H", "2i", 0.3672, 0.2333, 0.3345], ["H", "2i", 0.3969, 0.103, 0.9081], ["H", "2i", 0.4168, 0.9214, 0.5741], ["H", "2i", 0.5022, 0.1059, 0.7145], ["H", "2i", 0.5162, 0.5834, 0.6097], ["H", "2i", 0.5114, 0.5385, 0.8291], ["H", "2i", 0.481, 0.2038, 0.0746], ["O", "2i", 0.1574, 0.0192, 0.4173], ["O", "2i", 0.2698, 0.4703, 0.9424], ["N", "2i", 0.0809, 0.1647, 0.7947], ["N", "2i", 0.142, 0.0118, 0.1548], ["N", "2i", 0.2637, 0.7005, 0.7078], ["N", "2i", 0.4305, 0.8836, 0.8276]], "relaxed_in": "r²SCAN+rVV10", "starting_structure": "a measured one from the Crystallography Open Database"}, "ground_state": {"method": "r²SCAN+rVV10", "program": "dft", "energy_above_hull_meV_per_atom": 130, "band_gap_eV": 4.37, "magnetic_order": "none"}, "notes_on_the_results": {"notes": ["Spin–orbit coupling doesn't change the gap in r²SCAN on this structure, and so is taken not to change HSE06's.", "The remaining notes are on the crystal's structure and ground state.", "Its volume ends 7% smaller than in the measured structure from which it began. The calculation leaves out thermal and zero-point expansion."]}, "run_times": {"this_property": ["HSE06 single point with band energies (66 atoms, 18 k-points, bands at 6 k-points): 49 s on 32 vCPUs (Intel Xeon).", "r²SCAN single point, 2 runs (66 atoms): 11 s (3×3×3 k-mesh) and 53 s (100 k-points) on 16 vCPUs (Intel Xeon).", "r²SCAN single point with band energies, 3 runs (66 atoms, 3×3×3 k-mesh): from 22 s (bands at 30 k-points) to 39 s (bands at 107 k-points) on 16 vCPUs (Intel Xeon), summing to 91 s.", "r²SCAN+SOC single point with band energies (66 atoms, 3×3×3 k-mesh, with a search for the band edges over many further k-points): 23 s on 16 vCPUs (Intel Xeon).", "Together these used 74 vCPU-minutes.", "Of these, the runs added for a study of the band edges with spin–orbit coupling (methods run: r²SCAN, r²SCAN+SOC) used 47 vCPU-minutes.", "A calculation may also rest on runs that weren't added for it."]}}